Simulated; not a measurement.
{"formula": "Cd12Ge17B8O58", "space_group": "P-4", "property": "the gap and the moments in a hybrid functional", "method": {"name": "a hybrid functional, starting from the crystal as relaxed in r²SCAN", "program": "dft", "settings": {"hybrid": "r2SCAN0"}, "run_in": "r²SCAN0", "as_run": ["The DFT code calculated the crystal as relaxed in r²SCAN, with no atom moved, in r²SCAN0, which has 25% exact exchange at every range, with the rest of exchange and correlation from r²SCAN."], "in_general": "Bands and any moments are made self-consistent in the hybrid from the ground state's magnetic order, with atoms held and without spin–orbit coupling. The less a crystal screens, the more exact exchange it needs. In our tests against 125 nonmagnetic solids' measured gaps, HSE06 was mostly nearer where PBE0 gave under 5 eV, which averaged 0.5 too wide. PBE0 was nearer above. Beyond 6.5 eV both fell short. The DFT code gives the levels and the moments, and our own scripts find the band edges among them."}, "notes": ["The DFT code calculated the crystal as relaxed in r²SCAN, with no atom moved, in r²SCAN0, which has 25% exact exchange at every range, with the rest of exchange and correlation from r²SCAN."], "values": {"band_gap_by_r²SCAN0_in_eV": 4.91}, "structure": {"cell": {"a": 14.967, "c": 4.707}, "sites": [["Cd", "4h", 0.0108, 0.3244, 0.4862], ["Cd", "4h", 0.1067, 0.8536, 0.4889], ["Cd", "4h", 0.2459, 0.6387, 0.4981], ["Ge", "1a", 0, 0, 0], ["Ge", "4h", 0.1042, 0.514, 0.9999], ["Ge", "4h", 0.1916, 0.2832, 0.0001], ["Ge", "4h", 0.2166, 0.4228, 0.4982], ["Ge", "4h", 0.3553, 0.463, 0.9926], ["B", "4h", 0.0272, 0.185, 0.9605], ["B", "4h", 0.1185, 0.708, 0.9735], ["O", "2g", 0, 0.5, 0.1769], ["O", "4h", 0.0219, 0.0952, 0.7983], ["O", "4h", 0.0343, 0.1784, 0.2562], ["O", "4h", 0.0506, 0.7666, 0.848], ["O", "4h", 0.1019, 0.6183, 0.8302], ["O", "4h", 0.1066, 0.2278, 0.8145], ["O", "4h", 0.1128, 0.433, 0.731], ["O", "4h", 0.1216, 0.7068, 0.273], ["O", "4h", 0.1429, 0.3493, 0.2668], ["O", "4h", 0.1859, 0.52, 0.2682], ["O", "4h", 0.2053, 0.7382, 0.835], ["O", "4h", 0.2568, 0.3291, 0.7271], ["O", "4h", 0.2813, 0.5033, 0.7277], ["O", "4h", 0.3127, 0.3943, 0.2622], ["O", "4h", 0.3993, 0.5585, 0.1639]], "relaxed_in": "r²SCAN", "starting_structure": "a measured one from the Crystallography Open Database"}, "notes_on_the_results": {"notes": ["Band gap (r²SCAN0): 4.91 eV, indirect, from Z to Γ. The least direct gap is 5.13 eV, at Γ. r²SCAN's own gap is 2.70 eV, from R to Γ, and its least direct gap is 2.89 eV."]}, "run_times": {"this_calculation": ["r²SCAN0 single point with band energies (95 atoms, 4 k-points, bands at 4 k-points): 2.3 min on 32 vCPUs (AMD EPYC)."]}}